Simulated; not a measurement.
{"formula": "BaYCuCoO5", "space_group": "P4/nmm", "property": "band gap", "method": {"name": "HSE06, without phonons or spin–orbit coupling", "program": "dft", "known_error": "In our tests on 44 magnetic insulators of 3d metals, HSE06 missed the measured gap, mostly an edge of absorption, by 0.7 eV on average, and was usually too wide."}, "notes": ["Whether the gap is direct is judged in the zone of the magnetic cell, which is twice as large as the crystal's primitive cell and folds its bands.", "The remaining notes are on the crystal's structure and ground state.", "r²SCAN binds monovalent Cu in oxides too weakly against divalent Cu and the metal, by about 0.1 eV for each Cu atom in our test against measurement. So it makes Cu₂O unstable against CuO and Cu, though the real one is stable.", "r²SCAN+U can choose the wrong magnetic order, or give one to a crystal that really has none."], "caution": "The crystal's structure or ground state is in some doubt; see the notes after the results.", "values": {"band_gap_eV": 2.47, "gap_type": "indirect", "least_direct_gap_eV": 2.77, "sizes_of_the_largest_moments_within_atomic_spheres_μB": {"Co": 2.82, "Cu": 0.68, "O": 0.3}}, "structure": {"origin_choice": 2, "cell": {"a": 5.481, "c": 7.53}, "sites": [["Ba", "2a", 0.75, 0.25, 0], ["Y", "2b", 0.75, 0.25, 0.5], ["Cu", "2c", 0.25, 0.25, 0.2864], ["Co", "2c", 0.25, 0.25, 0.7498], ["O", "2c", 0.25, 0.25, 0.9881], ["O", "8j", 0.0015, 0.0015, 0.6871]], "relaxed_in": "r²SCAN+U (U = 2.3 eV on Co)", "starting_structure": "a calculated one from the Alexandria database"}, "ground_state": {"method": "r²SCAN+U", "program": "dft", "energy_above_hull_meV_per_atom": 8, "band_gap_eV": 0.89, "magnetic_order": "antiferromagnetic"}, "notes_on_the_results": {"notes": ["The remaining notes are on the crystal's structure and ground state.", "One compound that might be among its lowest competing phases, Cu₅Co₁₉O₃₂ (structure by analogy, space group R3m, with 56 atoms in its primitive cell), went uncalculated, so the energy above the hull may be too low.", "Another structure of this formula, one from the Materials Project in space group P4mm, lies 6 meV per atom below the crystal."]}, "run_times": {"this_property": ["HSE06 single point with band energies (36 atoms, 16 k-points, bands at 4 k-points, spin-polarised): 79 s on 16 vCPUs (AMD EPYC)."]}}